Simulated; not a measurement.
{"formula": "RbCl", "space_group": "Fm-3m", "property": "the optical frequencies, with the atoms that move in each", "method": {"name": "lattice dynamics at Γ, starting from the crystal as relaxed in PBE0", "program": "our DFT code", "run_in": "PBE0", "as_run": ["Our DFT code calculated the vibrations at Γ by perturbation theory in PBE0, for the relaxed crystal."], "in_general": "The harmonic frequencies at the zone centre of the primitive cell are calculated in the ground state's own method and magnetic order, for a metal or an insulator. They leave out the longitudinal shift, anharmonicity and the rest of the zone, so they can't show that a crystal is stable. Against 15 or more crystals' measurements, r²SCAN's and HSE06's highest frequency was typically 2 or 3% off, more if soft. Our DFT code gives the force constants, or VASP the forces on displaced atoms, from which our own scripts take them. The scripts impose the crystal's symmetry and the acoustic sum rule, and find the modes."}, "notes": ["Our DFT code calculated the vibrations at Γ by perturbation theory in PBE0, for the relaxed crystal."], "structure": {"cell": {"a": 6.655}, "sites": [["Rb", "4a", 0, 0, 0], ["Cl", "4b", 0.5, 0.5, 0.5]], "relaxed_in": "PBE0", "starting_structure": "a measured one from the Crystallography Open Database"}, "values": {"lowest_optical_vibration_at_Γ_in_cm⁻¹": 106, "highest_vibration_at_Γ_without_the_longitudinal_shift_in_cm⁻¹": 106}, "notes_on_the_results": {"notes": ["Optical vibrations at Γ in cm⁻¹: 106 (×3). Its kinetic energy is 71% Cl and 29% Rb. In a polar crystal these are the transverse frequencies.", "Each element's frequency in cm⁻¹, if one of its atoms moved in every primitive cell, all in step, with the other atoms held, as a root mean square over sites and directions: Rb 58 and Cl 89. The root mean square of all the frequencies at Γ, with the three acoustic ones as zero, is 75 cm⁻¹."]}, "run_times": {"this_calculation": ["Our DFT code, PBE0 DFPT Γ-point phonons with their ground state (2 atoms, 5×5×5 k-mesh): 47 s on 16 vCPUs (Intel Xeon)."]}}